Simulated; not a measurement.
{"formula": "C4H6BCrF5N2", "space_group": "C2/c", "property": "altermagnetism and spin splitting", "method": {"name": "r²SCAN+rVV10", "program": "dft", "known_error": "Its classing of a given order agreed with a second analysis for all 137 antiferromagnets in our tests, and r²SCAN overstated the largest splitting by 40% in the one metal that we set against photoemission (Yang et al., arXiv:2405.12575)."}, "notes": ["These values belong to the calculated collinear order, which may well not be the real one, and another order would have others.", "A mean splitting is over a k-mesh with points where symmetry allows no splitting, which in our tests made it typically 5% too low, and can hide most of a small one.", "The remaining notes are on the crystal's structure and ground state.", "Without a U, the gap in r²SCAN+rVV10 of a compound with moments on an open d shell can be several times too narrow.", "r²SCAN+rVV10 can choose the wrong magnetic order, or give one to a crystal that really has none."], "caution": "Some of these results are doubtful; see the notes after them.", "values": {"is_altermagnet": true, "largest_spin_moment_within_a_sphere_μB": 2.98, "wave_type": "d", "mean_splitting_in_the_top_1_eV_of_filled_states_eV": 0.001, "mean_splitting_in_the_bottom_1_eV_of_empty_states_eV": 0.039, "largest_splitting_in_those_filled_states_eV": 0.007, "is_clearly_below_other_sorts_of_order": false, "best_other_order_less_best_altermagnet_meV_per_magnetic_atom": 0.0}, "structure": {"cell": {"a": 11.542, "b": 9.941, "c": 7.103, "beta": 91.32}, "sites": [["Cr", "4a", 0, 0, 0], ["B", "4e", 0, 0.3082, 0.25], ["C", "8f", 0.1668, 0.3239, 0.7541], ["C", "8f", 0.2423, 0.1089, 0.1421], ["N", "8f", 0.1666, 0.0581, 0.061], ["H", "8f", 0.0928, 0.3092, 0.8444], ["H", "8f", 0.141, 0.3844, 0.6323], ["H", "8f", 0.1985, 0.2261, 0.7082], ["F", "4e", 0, 0.9201, 0.25], ["F", "8f", 0.0503, 0.2247, 0.3918], ["F", "8f", 0.0865, 0.3867, 0.1732]], "relaxed_in": "r²SCAN+rVV10", "starting_structure": "a calculated one from the Open Quantum Materials Database"}, "ground_state": {"method": "r²SCAN+rVV10", "program": "dft", "energy_above_hull_meV_per_atom": 231, "magnetic_order": "antiferromagnetic"}, "notes_on_the_results": {"notes": ["In the calculated order, spins are opposed in all of the Cr–Cr pairs at 3.55 Å. The real crystal's pattern can be another.", "It is an altermagnet, of d-wave type. No translation or inversion takes one spin's atoms to the other's, but a twofold rotation does. So the two spins' bands are split, with a sign that changes across two surfaces through Γ. Of the orders that were searched, the best that isn't an altermagnet lies within 0.5 meV per Cr of it, which is too close to rank. That compares the best order of each sort on the structure and k-points of the search's rougher runs, and so leaves out what each gains by relaxing. The two oppose about the same shares of the near pairs of spins, so a list of orders by those shares may show them as one. An order that alternates from cell to cell is no altermagnet. For each of the 5 distinct ways to double the cell, the one that is most like this order was also run, with no atom moved from this order's own relaxed structure. The lowest of those, which alternates across the (110) planes, lies within 0.5 meV per Cr of it, which is too close to rank. The energy that is given for the best other order counts the lowest of the doubled cells too.", "The splittings leave out spin–orbit coupling, and are between each band and the same band of the other spin at its k-point. The largest splitting found in the top 1 eV of the filled states is 0.007 eV, between −0.01 and 0.00 eV from the valence top, at the zone-boundary point k = (0.5, 0.5, −0.5). Bands are paired in order of energy, which understates a splitting where they cross. Here k is in the reciprocal axes of the conventional cell."]}, "run_times": {"this_property": ["r²SCAN+rVV10 single point, 6 runs (spin-polarised): from 18 s (38 atoms, 4×4×4 k-mesh) to 63 s (76 atoms, 32 k-points) on 16 vCPUs (AMD EPYC), summing to 4.4 min."]}}